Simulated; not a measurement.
{"formula": "CsRbTlBi", "space_group": "Imm2", "property": "relaxed structure and formation energy", "method": {"name": "r²SCAN+rVV10", "program": "our DFT code"}, "notes": ["A learned potential took the relaxation's first steps, and DFT finished it. No distortion of lower symmetry was looked for, except any that an order of spins or orbitals brings, so the crystal may be unstable against one.", "The hull is built from a list of measured and predicted phases of these elements, in the same method. Most of those were relaxed by a learned potential and then loosely by DFT, which in a few left the potential's cell as it was.", "Without spin–orbit coupling, which lowers free atoms of Tl, Pb, Bi and Po, the cohesive energy is too high.", "The formation energy is relative to bcc Cs, bcc Rb, hcp Tl and rhombohedral Bi.", "Our list of phases has no other structure of this formula, so none was compared."], "caution": "Some of these results are doubtful; see the notes after them.", "structure": {"cell": {"a": 4.789, "b": 6.261, "c": 11.559}, "sites": [["Cs", "2a", 0, 0, 0], ["Rb", "2b", 0, 0.5, 0.1908], ["Tl", "2b", 0, 0.5, 0.762], ["Bi", "2a", 0, 0, 0.4283]], "relaxed_in": "r²SCAN+rVV10", "before_relaxation": {"source": "a calculated one from the Alexandria database", "space_group": "Imm2", "cell": {"a": 4.897, "b": 6.461, "c": 11.832}, "sites": [["Cs", "2a", 0, 0, 0], ["Rb", "2b", 0, 0.5, 0.1907], ["Tl", "2b", 0, 0.5, 0.7653], ["Bi", "2a", 0, 0, 0.4295]]}}, "values": {"formation_energy_eV_per_atom": -0.41, "energy_above_hull_meV_per_atom": 12, "cohesive_energy_eV_per_atom": 2.04, "band_gap_eV": 0.0, "states_at_fermi_level_per_eV_per_atom": 0.14, "unenhanced_sommerfeld_coefficient_mJ_per_K2_per_mol_of_atoms": 0.33, "density_g_per_cm3": 6.05, "volume_Å3_per_atom": 43.33, "magnetic_order": "none", "formation_energy_with_spin_orbit_eV_per_atom": -0.443, "band_gap_with_spin_orbit_eV": 0.0, "states_at_fermi_level_with_spin_orbit_per_eV_per_atom": null, "dimensions_of_bonding": 3, "is_polar": true, "nearest_neighbours_Å": {"Tl–Bi": 3.07, "Cs–Rb": 3.83}, "neighbours": {"Cs": "4 Rb (2 at 3.83 and 2 at 4.30 Å), 4 Tl (2 at 3.86 and 2 at 4.17 Å) and 4 Bi at 4.03 Å", "Rb": "4 Cs (2 at 3.83 and 2 at 4.30 Å), 4 Bi (2 at 3.87 and 2 at 4.16 Å) and 4 Tl at 4.03 Å", "Tl": "2 Bi at 3.07 Å (102° apart), 4 Cs (2 at 3.86 and 2 at 4.17 Å) and 4 Rb at 4.03 Å", "Bi": "2 Tl at 3.07 Å (102° apart), 4 Rb (2 at 3.87 and 2 at 4.16 Å) and 4 Cs at 4.03 Å"}, "lowest_mixture_of_other_formulas": [{"formula": "Cs2TlBi", "space_group": "Pbcm", "share_of_atoms": 0.5, "formation_energy_eV_per_atom": -0.457, "structure_is_by_analogy": true}, {"formula": "Rb2TlBi", "space_group": "P2_1/m", "share_of_atoms": 0.5, "formation_energy_eV_per_atom": -0.386, "structure_is_by_analogy": true}], "energy_above_that_mixture_meV_per_atom": 12}, "notes_on_the_results": {"notes": ["The values with spin–orbit coupling rest on a further run, with no atom moved. All the others leave it out. In our tests on six compounds, our DFT code and VASP differed by 0.01 eV per atom on average in the coupling's effect on the formation energy. The states vary steeply with energy near the Fermi level, so their average can be far from the density at that level itself.", "The states at the Fermi level are averaged over about 0.1 eV. Its bands overlap so little that this average may be what gives it most of them, so they and the Sommerfeld coefficient are only rough.", "No moments survive from a start with parallel spins.", "Any gap is under 0.05 eV, as the valence and conduction bands touch or nearly do.", "With spin–orbit coupling it has no gap, as the valence and conduction bands overlap by at least 0.26 eV. Without it there is none, as they touch.", "Its bands, in r²SCAN+rVV10, touch or overlap only slightly, and that functional can close a real gap.", "No value is given for the states at the Fermi level with spin–orbit coupling, since the states vary too steeply with energy there for an average to describe them."], "on_the_method": {"known_error": "On compounds with a large volume per atom in our tests, it missed measured formation enthalpies by 0.06 eV per atom and volumes by 1.7% on average. Its competing phases and elements may have used any of our builds. Put on one zero, their energies agreed within 0.13 meV per atom in nine of ten, but about one magnetic run in fifty ended in another state."}}, "run_times": {"relaxation_and_ground_state": ["The learned potential PET-MAD, first guess at the structure, which DFT may not use (4 atoms): 9 s on 4 vCPUs (AMD EPYC).", "Our DFT code, r²SCAN+rVV10 single point, 3 runs (4 atoms): from 8 s (192 k-points, light settings) to 13 s (192 k-points, spin-polarised, light settings) on 4 vCPUs (Intel Xeon), summing to 34 s.", "Our DFT code, r²SCAN+rVV10 relaxation, 2 runs (4 atoms): 27 s (120 k-points, 7 steps) and 37 s (240 k-points, 6 steps) on 4 vCPUs (Intel Xeon).", "Our DFT code, r²SCAN+rVV10 relaxation (4 atoms, 1,176 k-points, 6 steps): 56 s on 16 vCPUs (Intel Xeon).", "Our DFT code, r²SCAN+rVV10 single point with band energies, 2 runs (4 atoms, 256 k-points): 17 s (bands at 769 k-points) and 27 s (bands at 207 k-points) on 16 vCPUs (Intel Xeon).", "Our DFT code, r²SCAN+rVV10 single point with band energies, 2 runs (4 atoms, 256 k-points): 18 s (bands at 10 k-points) and 20 s (bands at 26 k-points) on 4 vCPUs (Intel Xeon).", "Our DFT code, r²SCAN+rVV10 single point with density of states (4 atoms, 864 k-points): 33 s on 16 vCPUs (Intel Xeon).", "Our DFT code, r²SCAN+rVV10+SOC single point with density of states (4 atoms, 864 k-points): 33 s on 16 vCPUs (AMD EPYC).", "Our DFT code, r²SCAN+rVV10+SOC single point with band energies (4 atoms, 864 k-points, bands at 12 k-points): 24 s on 16 vCPUs (Intel Xeon).", "Together these used 60 vCPU-minutes."]}}